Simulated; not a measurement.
{"formula": "Sr2PdBi2", "space_group": "C2/m", "property": "optical response and colour of a metal", "method": {"name": "r²SCAN+rVV10", "program": "dft", "known_error": "In our tests on 21 metals, its reflectance near 633 nm missed the measured one by 4 percentage points in the median, but by 19 to 28 in copper, TiN and AuAl₂, and in an earlier test by 38 in VN."}, "notes": ["The spectrum is that of independent particles, without local fields or spin–orbit coupling. The free electrons' damping isn't calculated, but taken as 0.1 eV. The transitions between bands are smeared by 0.1 eV, and their lifetimes, which would smooth peaks and dips, are left out.", "A reflectance is a flat surface's at normal incidence, and the colour is that of its mirror reflection in daylight. They and ε are means over polarisations. The film is free-standing and has that mean ε, and the sunlight is AM1.5G. The sphere is far smaller than the wavelength, and a value for a range is a mean over photon energy. The dip is the lowest clear local minimum from 390 to 750 nm, and its place is only rough.", "The lowest plasmon is taken as the first energy at which ε₁ rises through zero with an ε₂ under 2, or under 5 if that zero is sharp. The strongest peak of energy loss can lie far higher. Over 8 eV ε₁ often grazes zero, so the plasmon can be many eV wide, and another zero could have counted. Its energy hasn't been tested against measurement."], "values": {"unscreened_plasma_energy_of_free_electrons_eV": 2.63, "least_unscreened_plasma_energy_over_polarisations_eV": 2.02, "polarisation_of_plasmon_and_onset": "in the direction in which the crystal conducts best", "lowest_plasmon_eV": 10.76, "interband_onset_eV": null, "reflectance_percent": {"450 nm": 38, "550 nm": 40, "633 nm": 35, "650 nm": 35}, "permittivity_at_633_nm": {"ε1": 5.9, "ε2": 9.5}, "dip_in_reflectance": {"wavelength_nm": 660, "reflectance_percent": 35}, "interband_ε2": {"0.5 eV": 32, "0.75 eV": 19, "1 eV": 13, "1.25 eV": 13, "1.5 eV": 11, "2 eV": 9.7, "3 eV": 10, "5 eV": 6.7}, "colour_CIELAB": {"L*": 69, "a*": -5, "b*": 2, "C*": 6}, "sunlight_absorbed_by_an_opaque_piece_percent": 57, "daylight_through_a_10_nm_film_percent": 37, "width_of_hyperbolic_range_eV": 0.0, "absorption_of_a_small_sphere_in_water_um2_per_um3": {"400 to 700 nm": 16, "700 to 1350 nm": 9.3}, "mean_interband_ε2_from_800_to_2500_nm": 16}, "structure": {"cell": {"a": 11.847, "b": 4.802, "c": 12.067, "beta": 118.08}, "sites": [["Sr", "4i", 0.0061, 0, 0.3385], ["Sr", "4i", 0.1802, 0, 0.1172], ["Pd", "4i", 0.2835, 0, 0.6551], ["Bi", "4i", 0.3418, 0, 0.4422], ["Bi", "4i", 0.4761, 0, 0.1284]], "relaxed_in": "r²SCAN+rVV10", "starting_structure": "a calculated one from the Alexandria database"}, "ground_state": {"method": "r²SCAN+rVV10", "program": "dft", "energy_above_hull_meV_per_atom": 41, "magnetic_order": "none"}, "notes_on_the_results": {"notes": ["The free electrons' plasma energy is 2.63 eV (2.9 at 16° from c, 2.9 along b and 2.0 at 44° from a). The plasmon is given for light polarised in the direction in which the crystal conducts best. That polarisation's ε₁ first rises through zero at 1.27 eV, but with an ε₂ of 12 that is too damped to count as a plasmon. The lowest zero that is sharp, or has little loss, is the plasmon at 10.76 eV.", "Up to 8 eV, the mean ε₂ of the transitions between bands has a local peak of 12 at 2.3 eV. For light polarised in the direction in which the crystal conducts best, the ε₂ of the transitions between bands is already over 1 at 0.3 eV, the lowest energy that is looked at, so no onset is given. A clear window, in which it stays under 1 just above the plasmon, is looked for only where the plasmon lies under 5 eV.", "At 633 nm, by axis, ε is 3.6 + 10i at 8° from a, 6.8 + 6.4i along b and 7.5 + 12i nearly perpendicular to the ab plane. Depending on the polarisation, the reflectance runs from 29 to 39%, a contrast of 10 points.", "The absorption of a small sphere of it in water has no strong, clear peak between 0.5 and 5 eV, but rises to 68 μm² per μm³ by 5 eV. The sphere's plasmon needs ε₁ near −3.5 and a small ε₂.", "From 3.50 eV to 4.96 eV, ε₁ is negative for one polarisation and positive for another, and that is the widest of several such stretches. But to count as hyperbolic it has to be larger in size than ε₂ in both, and no such range is 0.05 eV wide. Within that stretch it comes nearest at 4.20 eV, where ε is −0.93 + 7.4i at 8° from a and 1.2 + 9.0i along b."]}, "run_times": {"this_property": ["r²SCAN+rVV10 single point with independent-particle optics (10 atoms, 240 k-points, 181 bands, k·p interpolation between the k-points): 57 s on 16 vCPUs (AMD EPYC)."]}}